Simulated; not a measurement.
{"series": "Reduction of Ti(IV) with n × chloride, at a net charge of −1, to Ti(III), with a proton for each electron", "what_changes": "the number of ligands, n", "about": "These values are gathered from the members' own records, and the series may have further members that aren't given here. A pair of members is compared in the methods that have both. The methods disagree on it if two put it in opposite orders, each by more than any stated margin, and it's otherwise too close to tell if one is within that margin. Signs are counted likewise. A percentage is null where the mean size is within the margin. Agreement between methods doesn't show that they're right.", "quantities": [{"quantity": "standard potential against the hydrogen electrode, in V, with 12 outer waters", "methods_and_checks": ["Single points in def2-TZVPD and SMD water, with any CCSD(T) in a local approximation (DLPNO) and near its basis limit, on B3LYP-D4's structures and vibrations of the lowest forms that a learned potential proposed, at 25 °C. Any CCSD(T) has ωB97M-V's outer waters. All methods share their arrangements, which scatter by about 6 kJ/mol a solute, so small differences between members may be chance. Against 76 potentials that were measured, or follow from measured constants, ωB97M-V's values with 12 outer waters were 0.20 V off on average (34% of their mean size), with a mean error of +0.12. The other methods' average misses were: PBE0-D3(BJ) 0.19, r²SCAN-D4 0.31, CCSD(T) 0.08 (on 12). Between like-charged cases that differ only in the ion or the ligand, the 104 changes were off by 35% of their measured mean size, and 96% of the 83 of 0.2 V or more had the right sign. Within one oxidation state, the 46 changes were off by 14% of their measured mean size, and 100% of the 35 of 0.2 V or more had the right sign. The check of ωB97M-V, whose marks were 0.3 V, 50% and 85%, was passed."], "members": [{"member": "n = 1", "note": "[TiCl(OH)₄(H₂O)]⁻ + H⁺ + e⁻ ⇌ [TiCl(OH)₃(H₂O)₂]⁻.", "ωB97M-V": 0.03, "PBE0-D3(BJ)": -0.15, "r²SCAN-D4": -0.64}, {"member": "n = 2", "note": "[TiOCl₂(OH)(H₂O)₂]⁻ + H⁺ + e⁻ ⇌ [TiCl₂(OH)₂(H₂O)₂]⁻.", "ωB97M-V": 0.02, "PBE0-D3(BJ)": -0.11, "r²SCAN-D4": -0.6}, {"member": "n = 3", "note": "[TiOCl₃(H₂O)₂]⁻ + H⁺ + e⁻ ⇌ [TiCl₃(OH)(H₂O)₂]⁻.", "ωB97M-V": 0.35, "PBE0-D3(BJ)": 0.14, "r²SCAN-D4": -0.32}], "agreement": {"margin": 0.05, "all methods": {"on_each_member's_sign": {"agree": 0, "disagree": 1, "too_close_to_tell": 2}, "on_each_pair's_order": {"agree": 2, "disagree": 0, "too_close_to_tell": 1}}, "PBE0-D3(BJ) against ωB97M-V": {"on_each_member's_sign": {"agree": 1, "disagree": 0, "too_close_to_tell": 2}, "on_each_pair's_order": {"agree": 2, "disagree": 0, "too_close_to_tell": 1}, "mean_difference": -0.173, "mean_absolute_difference_as_percent_of_the_mean_size": 130.0, "mean_absolute_difference_in_changes_between_members_as_percent_of_their_mean_size": 24.2}, "r²SCAN-D4 against ωB97M-V": {"on_each_member's_sign": {"agree": 0, "disagree": 1, "too_close_to_tell": 2}, "on_each_pair's_order": {"agree": 2, "disagree": 0, "too_close_to_tell": 1}, "mean_difference": -0.653, "mean_absolute_difference_as_percent_of_the_mean_size": 490.0, "mean_absolute_difference_in_changes_between_members_as_percent_of_their_mean_size": 15.2}}}, {"quantity": "standard potential against the hydrogen electrode, in V, with no outer waters", "methods_and_checks": ["Single points in def2-TZVPD and SMD water, with any CCSD(T) in a local approximation (DLPNO) and near its basis limit, on B3LYP-D4's structures and vibrations of the lowest forms that a learned potential proposed, at 25 °C. Each species' form was chosen by ωB97M-V, allowing for outer waters, and so needn't be its lowest without them, or in another method. Against 76 potentials that were measured, or follow from measured constants, ωB97M-V's values with no outer waters were 0.47 V off on average (83% of their mean size), with a mean error of +0.43. The other methods' average misses were: PBE0-D3(BJ) 0.36, r²SCAN-D4 0.27, LC-ωPBE-D3(BJ) 0.44, CCSD(T) 0.29 (on 12). Between like-charged cases that differ only in the ion or the ligand, the 104 changes were off by 29% of their measured mean size, and 99% of the 83 of 0.2 V or more had the right sign. Within one oxidation state, the 46 changes were off by 18% of their measured mean size, and 100% of the 35 of 0.2 V or more had the right sign. The check of ωB97M-V, whose marks were 0.3 V, 50% and 85%, was missed."], "members": [{"member": "n = 1", "note": "[TiCl(OH)₄]⁻ + H₂O + H⁺ + e⁻ ⇌ [TiCl(OH)₃(H₂O)₂]⁻.", "ωB97M-V": -0.56, "PBE0-D3(BJ)": -0.75, "r²SCAN-D4": -1.16, "LC-ωPBE-D3(BJ)": -0.52}, {"member": "n = 2", "note": "[TiOCl₂(OH)(H₂O)₂]⁻ + H⁺ + e⁻ ⇌ [TiCl₂(OH)₂(H₂O)₂]⁻.", "ωB97M-V": -0.08, "PBE0-D3(BJ)": -0.23, "r²SCAN-D4": -0.7, "LC-ωPBE-D3(BJ)": -0.05}, {"member": "n = 3", "note": "[TiOCl₃(H₂O)₂]⁻ + H⁺ + e⁻ ⇌ [TiCl₃(OH)(H₂O)₂]⁻.", "ωB97M-V": 0.14, "PBE0-D3(BJ)": -0.03, "r²SCAN-D4": -0.49, "LC-ωPBE-D3(BJ)": 0.17}], "agreement": {"margin": 0.05, "all methods": {"on_each_member's_sign": {"agree": 1, "disagree": 1, "too_close_to_tell": 1}, "on_each_pair's_order": {"agree": 3, "disagree": 0}}, "PBE0-D3(BJ) against ωB97M-V": {"on_each_member's_sign": {"agree": 2, "disagree": 0, "too_close_to_tell": 1}, "on_each_pair's_order": {"agree": 3, "disagree": 0}, "mean_difference": -0.17, "mean_absolute_difference_as_percent_of_the_mean_size": 65.4, "mean_absolute_difference_in_changes_between_members_as_percent_of_their_mean_size": 5.7}, "r²SCAN-D4 against ωB97M-V": {"on_each_member's_sign": {"agree": 2, "disagree": 1}, "on_each_pair's_order": {"agree": 3, "disagree": 0}, "mean_difference": -0.617, "mean_absolute_difference_as_percent_of_the_mean_size": 237.2, "mean_absolute_difference_in_changes_between_members_as_percent_of_their_mean_size": 4.3}, "LC-ωPBE-D3(BJ) against ωB97M-V": {"on_each_member's_sign": {"agree": 2, "disagree": 0, "too_close_to_tell": 1}, "on_each_pair's_order": {"agree": 3, "disagree": 0}, "mean_difference": 0.0333, "mean_absolute_difference_as_percent_of_the_mean_size": 12.8, "mean_absolute_difference_in_changes_between_members_as_percent_of_their_mean_size": 1.4}}}]}